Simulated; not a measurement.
{"formula": "PrCrO4Cl", "space_group": "C2/m", "property": "refractive index and optical absorption", "method": {"name": "r²SCAN by independent particles, moved to HSE06's gap, without excitons, local fields, phonons or spin–orbit coupling", "program": "our DFT code", "known_error": "We have no test with 4f electrons held in the core, and in our tests on 54 other crystals with direct gaps over 1.2 eV, it missed the refractive index measured below the gap by 3% on average."}, "notes": ["The 4f electrons of Pr are held in the core, so every transition from or to them is missing, and the real crystal can absorb light below these onsets.", "The chromate ion also absorbs light below this gap, by an excitation within the ion, so the gap is no edge of absorption. The onsets and the Abbe number are then too high, and the index too low.", "The onsets share the error of HSE06's gap. We have no test on chromates, and in our tests on 35 oxides of other early transition metals with wide gaps, HSE06 lay 1.0 eV above the measured edge of absorption on average.", "Coordinates of k are in the reciprocal axes of the conventional cell.", "The remaining notes are on the crystal's structure and ground state.", "Pr is calculated as trivalent, with its 4f electrons held in the core, so their moment and levels are left out. Its PAW file is pslibrary's, regenerated with an added f projector that was set by agreement with VASP.", "Pr's filled 4f level can really lie above the anions' bands, and narrow the gap greatly.", "The gap in r²SCAN is typically 20 to 30% too narrow, by our tests."], "values": {"refractive_index_at_long_wavelengths": 2.03, "electronic_permittivity": 4.14, "refractive_index_at_589_nm": 2.12, "refractive_index_at_589_nm_by_polarisation": {"along b": 2.01, "at 5° from c": 2.16, "nearly perpendicular to the bc plane": 2.2}, "birefringence_at_long_wavelengths": 0.164, "birefringence_at_589_nm": 0.19, "abbe_number": 14, "onset_of_direct_absorption_at_1_per_μm_eV": 3.33, "onset_above_band_gap_eV": 0.56, "onset_of_direct_absorption_at_10_per_μm_eV": 3.66, "direct_absorption_at_589_nm_per_μm": 0, "efficiency_of_an_ideal_solar_cell_0.5_μm_thick_by_direct_absorption_percent": 2.2}, "structure": {"cell": {"a": 10.216, "b": 7.396, "c": 6.79, "beta": 104.43}, "sites": [["Pr", "4i", 0.2256, 0, 0.1233], ["Cr", "4i", 0.3625, 0, 0.7357], ["Cl", "4i", 0.0197, 0, 0.7592], ["O", "4i", 0.2862, 0, 0.4971], ["O", "4i", 0.476, 0, 0.2376], ["O", "8j", 0.1837, 0.324, 0.1435]], "relaxed_in": "r²SCAN", "starting_structure": "a calculated one from the Alexandria database"}, "ground_state": {"method": "r²SCAN", "program": "our DFT code", "energy_above_hull_meV_per_atom": 0, "magnetic_order_without_4f_moments": "none"}, "notes_on_the_results": {"notes": ["Every transition is moved up by 0.93 eV, which makes the least direct gap 3.10 eV, as in HSE06. The band gap in HSE06 is 2.77 eV, and without phonons nothing is absorbed between the two.", "The transition across r²SCAN's least direct gap, at a point near k = (0.23, 0.39, 0.01), is forbidden or nearly so: its Kane energy 2|p|²/m is under 0.01 eV. The first transition at that point whose mean Kane energy is 1 eV or more lies 2.97 eV higher.", "Some polarisation reaches 1 per μm at 3.26 eV, and at 3.35 eV all of them do, a spread of 0.09 eV. The first polarisation lies at 5° from a and the last at 6° from c, 87° apart.", "Up to 10 eV, the mean ε₂, smoothed by 0.1 eV, has peaks of 3.8 at 4.7 eV, 4.9 at 6.1 eV, 5.8 at 8.0 eV and 4.8 at 9.5 eV.", "Sunlight (AM1.5G) offers 3.4 mA/cm² above the band gap of 2.77 eV, of which a film 500 nm thick on a mirror, with no reflection at its front, absorbs 1.0 by direct transitions. With only the radiative loss of a perfect absorber with that gap, a film's efficiency would be 2.2%. With so indirect a gap a real film also absorbs with a phonon's help, as silicon does, and could be far more efficient."]}, "run_times": {"this_property": ["Our DFT code, HSE06 single point with band energies (14 atoms, 45 k-points, bands at 8 k-points): 2.9 min on 16 vCPUs (Intel Xeon).", "Our DFT code, r²SCAN single point with independent-particle optics, 2 runs (14 atoms, 75 k-points): 60 s (1 k-point for the optics, 42 empty bands) and 6.6 min (70 empty bands, k·p interpolation between the k-points) on 4 vCPUs (Intel Xeon).", "Together these used 77 vCPU-minutes."]}}